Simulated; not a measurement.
{"formula": "Ca2Pd", "space_group": "P-62m", "property": "orbital make-up of the electronic states", "method": {"name": "r²SCAN, with Löwdin's projections of the states", "program": "our DFT code", "known_error": "In our tests on 61 crystals, our DFT code and VASP agreed within 0.05 eV on a centre and 1 point on a share nine times in ten, but another choice of orbitals often changes a share by 10 to 60% of itself, and typically moves a centre by 0.1 eV, or by 0.3 for an early metal's d and 0.7 for a metal's p."}, "notes": ["Our DFT code projects the states on free atoms' orbitals, made orthogonal by Löwdin's method, and our own script averages over energy, so counts and shares are approximate.", "A shell's centre is the mean energy of the middle 80% of its filled states, over all its element's atoms, and its marks are the means around their 10% and 90% points. Its count includes its share of the bonds, so a formally empty shell has one too.", "Energies are from the Fermi level, and states are counted down to −12 eV. A shell may have gaps between its marks, so its centre is a mean and needn't be a level. Weight in a distant band can pull a mark far out, and the centre too.", "Densities of states are of both spins, and are converged to about 5%, except beside narrow peaks and in dips. Those at the Fermi level are averaged over about 0.1 eV, so beside a steep edge they take in its tail.", "The empty d shell of Ca is projected on for the shares, and not for the counts.", "The d shell of Ca is wide enough to take in part of the neighbours' states, so its weight at the Fermi level can be too high."], "caution": "Some of these results are doubtful; see the notes after them.", "values": {"filled_shells": {"Pd 4d": {"electrons_per_atom": 9.7, "centre_eV": -2.89, "lower_mark_eV": -3.2, "upper_mark_eV": -2.6}}, "states_at_the_fermi_level_per_eV_per_atom": 0.52, "mean_states_per_eV_per_atom_in_ranges_from_the_fermi_level": {"−1.5 to 0 eV": 0.42, "−0.3 to 0 eV": 0.44, "0 to 0.3 eV": 0.45, "0 to 1.5 eV": 0.77}, "shares_at_the_fermi_level_percent": {"Ca 3d": 51, "Pd 4d": 5, "the rest": 43}, "states_at_the_fermi_level_per_eV_per_atom_of_its_element": {"Ca 3d": 0.4, "Pd 4d": 0.084}}, "structure": {"cell": {"a": 7.949, "c": 4.423}, "sites": [["Ca", "3f", 0.4113, 0, 0], ["Ca", "3g", 0.7427, 0, 0.5], ["Pd", "1a", 0, 0, 0], ["Pd", "2d", "1/3", "2/3", 0.5]], "relaxed_in": "r²SCAN", "starting_structure": "a calculated one from the Open Quantum Materials Database"}, "ground_state": {"method": "r²SCAN", "program": "our DFT code", "energy_above_hull_meV_per_atom": 37, "magnetic_order": "none"}, "notes_on_the_results": {"notes": ["Within 1.5 eV of the Fermi level the density of states, per eV and atom and averaged over about 0.1 eV, is highest (1.58) at the upper end of that range. Within 1.5 eV of the Fermi level it is lowest (0.19) at the lower end of that range.", "The rest of the states lies in shells that aren't named, such as most elements' outer s, or in no orbital, as between the atoms. At the Fermi level it is so large that the named shells are a poor description. Most metals' empty p shells aren't projected on, so their neighbours' counts and shares take in part of that weight.", "The remaining notes are on the crystal's structure and ground state.", "Another structure of this formula, one built by analogy with a form of Sr₂Pd, in space group Pnma, lies 9 meV per atom below the crystal."]}, "run_times": {"this_property": ["Our DFT code, r²SCAN single point with density of states, 2 runs (9 atoms, 200 k-points, 1,500-point k-mesh for the density of states): 25 to 26 s each on 16 vCPUs (Intel Xeon).", "Of these, the runs added for the analysis of the shells (methods run: r²SCAN) used 6.7 vCPU-minutes.", "Of these, the runs added for the analysis of the Fermi level (methods run: r²SCAN) used 6.9 vCPU-minutes.", "A calculation may also rest on runs that weren't added for it."]}}